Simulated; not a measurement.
{"formula": "C10H16F6N10O2Si", "space_group": "P-1", "property": "relaxed structure and formation energy", "method": {"name": "r²SCAN+rVV10", "program": "dft", "known_error": "On molecular and organic crystals with hydrogen in our tests, none with a Hubbard U, it put 14 formation energies 0.1 eV per atom below their measured enthalpies, and made volumes 5% too small, on average. Its competing phases and elements may have used any of our builds. Put on one zero, their energies agreed within 0.13 meV per atom in nine of ten, but about one magnetic run in fifty ended in another state."}, "notes": ["The hull is built from a list of measured and predicted phases of these elements, in the same method. Most of those were relaxed by a learned potential and then loosely by DFT, which in a few left the potential's cell as it was.", "The formation energy leaves out zero-point energy, which matters with so much hydrogen, and in our tests those of compounds rich in N–H bonds lay 0.06 to 0.19 eV per atom below their measured enthalpies.", "The cohesive energy is relative to free atoms, and not to free molecules.", "An organic compound can lie far above the hull and still keep, since its bonds change only over high barriers.", "The groups are judged by their atoms' distances, and leave out bonds to metals.", "A label such as C1 counts that element's sites, in the structure's order.", "Our list of phases has no other structure of this formula, so none was compared.", "In a crystal of molecules, the gap in r²SCAN+rVV10 was typically 35 to 45% narrower than by G₀W₀ in our tests."], "structure": {"cell": {"a": 5.604, "b": 7.587, "c": 9.96, "alpha": 81.25, "beta": 85.33, "gamma": 73.05}, "sites": [["Si", "1a", 0, 0, 0], ["C", "2i", 0.1831, 0.6906, 0.7436], ["C", "2i", 0.3221, 0.7978, 0.5425], ["C", "2i", 0.3911, 0.45, 0.3223], ["C", "2i", 0.4404, 0.1647, 0.6382], ["C", "2i", 0.4393, 0.3253, 0.4433], ["O", "2i", 0.3669, 0.342, 0.9969], ["N", "2i", 0.128, 0.8099, 0.6334], ["N", "2i", 0.178, 0.5754, 0.2927], ["N", "2i", 0.2925, 0.3004, 0.5578], ["N", "2i", 0.3264, 0.8996, 0.4183], ["N", "2i", 0.4083, 0.5666, 0.7675], ["H", "2i", 0.0293, 0.5958, 0.3619], ["H", "2i", 0.0426, 0.6883, 0.8243], ["H", "2i", 0.1552, 0.6568, 0.2006], ["H", "2i", 0.176, 1.0038, 0.3772], ["H", "2i", 0.2292, 0.2935, 0.9832], ["H", "2i", 0.3881, 0.1068, 0.7386], ["H", "2i", 0.4206, 0.4754, 0.8599], ["H", "2i", 0.5018, 0.2321, 0.0276], ["F", "2i", 0.0378, 0.7654, 0.0401], ["F", "2i", 0.1708, 0.9931, 0.1323], ["F", "2i", 0.2639, 0.9548, 0.8995]], "relaxed_in": "r²SCAN+rVV10", "before_relaxation": {"source": "a measured one from the Crystallography Open Database", "space_group": "P-1", "cell": {"a": 5.75, "b": 7.85, "c": 10.088, "alpha": 79.14, "beta": 84.53, "gamma": 71.77}, "sites": [["Si", "1a", 0, 0, 0], ["C", "2i", 0.1861, 0.6894, 0.7413], ["C", "2i", 0.3254, 0.795, 0.5407], ["C", "2i", 0.3943, 0.4515, 0.3234], ["C", "2i", 0.4395, 0.1666, 0.6394], ["C", "2i", 0.4419, 0.3262, 0.4447], ["O", "2i", 0.3631, 0.3371, 0.9972], ["N", "2i", 0.1313, 0.8079, 0.6311], ["N", "2i", 0.1851, 0.5758, 0.2944], ["N", "2i", 0.2937, 0.3015, 0.5592], ["N", "2i", 0.3304, 0.8966, 0.4159], ["N", "2i", 0.4082, 0.565, 0.7657], ["H", "2i", 0.0624, 0.5846, 0.3513], ["H", "2i", 0.0632, 0.6901, 0.8084], ["H", "2i", 0.1702, 0.6487, 0.2183], ["H", "2i", 0.2111, 0.984, 0.3789], ["H", "2i", 0.2551, 0.297, 0.9859], ["H", "2i", 0.3907, 0.119, 0.7252], ["H", "2i", 0.4261, 0.492, 0.8417], ["H", "2i", 0.4831, 0.248, 0.0279], ["F", "2i", 0.0323, 0.7733, 0.041], ["F", "2i", 0.166, 0.9841, 0.1308], ["F", "2i", 0.2572, 0.9533, 0.9006]]}}, "values": {"formation_energy_eV_per_atom": -0.774, "energy_above_hull_meV_per_atom": 103, "cohesive_energy_eV_per_atom": 4.74, "band_gap_eV": 3.75, "gap_is_direct": false, "least_direct_gap_eV": 3.81, "density_g_per_cm3": 1.87, "volume_Å3_per_atom": 8.89, "magnetic_order": "none", "covalent_groups_of_non_metals_per_formula_unit": {"SiF6": 1, "C5H6N5": 2, "H2O": 2}, "dimensions_of_bonding": 0, "is_polar": false, "nearest_neighbours_Å": {"O–H": 0.97, "N–H": 1.02, "C–H": 1.08, "C–N": 1.31, "Si–F": 1.68}, "neighbours": {"Si": "6 F (2 at 1.68, 2 at 1.70 and 2 at 1.72 Å) [SiF₆ octahedron]", "C1 and C4": "1 H at 1.08 Å and 2 N at 1.31 to 1.36 Å (N–C–N 113 to 125°)", "C2 and C3": "2 N at 1.31 to 1.37 Å and 1 C at 1.39 to 1.41 Å", "C5": "1 N at 1.37 Å and 2 C at 1.39 and 1.41 Å", "O": "2 H at 0.97 and 0.98 Å (105° apart)", "N1 and N3": "2 C at 1.31 to 1.37 Å (104 to 113° apart)", "N2": "2 H at 1.02 and 1.03 Å (118° apart) and 1 C at 1.31 Å", "N4 and N5": "1 H at 1.04 to 1.06 Å and 2 C at 1.35 to 1.37 Å (C–N–C 107 to 124°)", "H1 and H4": "1 N at 1.03 to 1.04 Å, facing 1 N at 1.87 to 1.91 Å (N–H···N 160°)", "H2 and H6": "1 C at 1.08 Å", "H3": "1 N at 1.02 Å, facing 1 F at 1.77 Å (N–H···F 162°)", "H5 and H8": "1 O at 0.97 to 0.98 Å, facing 1 F at 1.72 to 1.74 Å (O–H···F 173°)", "H7": "1 N at 1.06 Å, facing 1 O at 1.63 Å (N–H···O 166°)", "F1, F2 and F3": "1 Si at 1.68 to 1.72 Å"}, "lowest_mixture_of_other_formulas": [{"formula": "(NH4)2SiF6", "space_group": "P6_3mc", "share_of_atoms": 0.302, "formation_energy_eV_per_atom": -1.766, "structure_is_from": "the Materials Project"}, {"formula": "C", "share_of_atoms": 0.204}, {"formula": "NH4CH2O2N", "space_group": "Ibam", "share_of_atoms": 0.196, "formation_energy_eV_per_atom": -0.731, "structure_is_from": "the Materials Project"}, {"formula": "NH4F", "space_group": "P-43m", "share_of_atoms": 0.16, "formation_energy_eV_per_atom": -0.962, "structure_is_from": "our own calculations"}, {"formula": "N2", "space_group": "P4_2/mnm", "share_of_atoms": 0.124, "formation_energy_eV_per_atom": -0.047, "structure_is_from": "the Materials Project"}, {"formula": "SiO2", "space_group": "P3_221", "share_of_atoms": 0.013, "formation_energy_eV_per_atom": -3.055, "structure_is_from": "the Materials Project"}], "energy_above_that_mixture_meV_per_atom": 103}, "measured": ["Measured at 295 K: a = 5.750 Å, b = 7.850 Å, c = 10.088 Å, α = 79.14°, β = 84.53° and γ = 71.77° (Belhouas et al., Acta Crystallographica E, 2015; COD 2240359). The relaxed volume is 5.7% smaller. In the measured cell, the relaxed fractional coordinates put every atom but H within 0.09 Å of its measured place, and every H within 0.22 Å. A measured place of H is often rough, above all where it was found with X-rays, which hardly see H and put it too near the atom that it is bonded to.", "Measured: volume 9.43 Å³/atom (295 K, diffraction)."], "notes_on_the_results": {"notes": ["DFT reaches this structure both by itself and after a learned potential has taken the relaxation's first steps. No distortion of lower symmetry was looked for, except any that an order of spins or orbitals brings, so the crystal may be unstable against one.", "Its volume ends 6% smaller than in the measured structure from which it began. The calculation leaves out thermal and zero-point expansion.", "The strongest bonds, judged by their lengths, form separate C₅H₆N₅, SiF₆ and H₂O groups, and the shortest contact between those is O–H at 1.63 Å. Between atoms other than H it is O–N at 2.67 Å.", "The formation energy is relative to diamond Si, graphite, O₂ molecules, N₂ molecules, H₂ molecules and F₂ molecules.", "The NH₄F in the mixture lies 11 meV per atom below a measured form, which is in space group P6_3mc (COD 2107259).", "No moments survive from a start with parallel spins.", "The band gap is indirect, from the zone-boundary point k = (0, 0, 0.5) to a point near k = (0.28, 0.07, −0.06). The least direct gap lies at a point near k = (0.11, 0.04, −0.13). Here k is in the reciprocal axes of the conventional cell."]}, "run_times": {"relaxation_and_ground_state": ["The learned potential PET-MAD, first guess at the structure, which DFT may not use (45 atoms): 21 s on 4 vCPUs (AMD EPYC).", "r²SCAN+rVV10 single point, 2 runs (45 atoms, 24 k-points, spin-polarised): 9 to 12 s each on 16 vCPUs (AMD EPYC).", "r²SCAN+rVV10 relaxation, 4 runs (45 atoms): from 13 s (105 k-points, 2 steps) to 32 s (24 k-points, 16 steps) on 16 vCPUs (AMD EPYC), summing to 81 s.", "r²SCAN+rVV10 single point with band energies, 3 runs (45 atoms, 24 k-points): from 10 s (bands at 15 k-points) to 22 s (bands at 114 k-points) on 16 vCPUs (AMD EPYC), summing to 43 s.", "Together these used 40 vCPU-minutes."]}}